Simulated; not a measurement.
{"formula": "KCd4SbP2", "space_group": "R-3m", "property": "spin–orbit splittings at the band edges", "method": {"name": "r²SCAN with spin–orbit coupling", "program": "dft", "known_error": "In our tests on 11 semiconductors with no atom heavier than tellurium, r²SCAN's split-off energies were typically 5% under the measured ones (in Carrier and Wei, arXiv:cond-mat/0403409), while its gaps are usually too narrow, and its spin splittings have had only one test against measurement (Sakano et al., arXiv:1205.3005)."}, "notes": ["The bands, and so the gap, were made self-consistent with spin–orbit coupling, with no atom moved.", "The remaining notes are on the crystal's structure and ground state.", "With spin–orbit coupling a gap in r²SCAN+rVV10 is usually too narrow, so it needn't be nearer the real one than the gap without."], "caution": "The crystal's structure or ground state is in some doubt; see the notes after the results.", "values": {"r²SCAN_gap_without_the_coupling_eV": 0.18, "r²SCAN_gap_with_the_coupling_eV": 0.0}, "structure": {"cell": {"a": 4.449, "c": 36.522}, "sites": [["K", "3a", 0, 0, 0], ["Cd", "6c", 0, 0, 0.2036], ["Cd", "6c", 0, 0, 0.4045], ["Sb", "3b", 0, 0, 0.5], ["P", "6c", 0, 0, 0.2741]], "relaxed_in": "r²SCAN+rVV10", "starting_structure": "a calculated one, made by putting other elements into a structure from the Materials Project or the Crystallography Open Database and relaxing it with the learned potential PET-OMat"}, "ground_state": {"method": "r²SCAN+rVV10", "program": "dft", "energy_above_hull_meV_per_atom": 4, "magnetic_order": "none"}, "notes_on_the_results": {"notes": ["With the coupling any gap is under 0.05 eV in this functional, so there are no band edges to tell of.", "HSE06 with the coupling keeps a gap, of 0.18 eV.", "The remaining notes are on the crystal's structure and ground state.", "In r²SCAN+rVV10, a gap as narrow as this crystal's is often half the real one, or less."]}, "run_times": {"this_property": ["r²SCAN single point, 2 runs (8 atoms): 8 s (50 k-points) and 12 s (196 k-points) on 4 vCPUs (Intel Xeon).", "r²SCAN single point with band energies, 2 runs (8 atoms, 98 k-points): 13 s (bands at 3 k-points) and 31 s (bands at 88 k-points) on 4 vCPUs (Intel Xeon).", "r²SCAN+SOC single point with band energies (8 atoms, 100 k-points, with a search for the band edges over many further k-points): 21 s on 16 vCPUs (Intel Xeon).", "Together these used 9.9 vCPU-minutes."]}}